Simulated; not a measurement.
{"material": "amorphous SiO₂/largely crystalline HfO₂ with an oxide layer of 75% Tm and 25% C", "family": "dipole layers between amorphous silica and largely crystalline hafnia", "design": {"dopant": "Tm", "codopant": "C", "share": 25}, "added_cations_1e14_per_cm2": {"C": 1.81, "Tm": 5.44}, "method": "Learned potentials made this structure. NEP89 quenched the two films, and PET-MAD relaxed them, and then, with every mass set to 25 u, melted the middle of the stack at 5000 K, held it at 3200 K for 4.5 ps, cooled it to 1400 K in 9 ps and then to 100 K, and relaxed it. r²SCAN in our DFT code at 500 eV (PAW, Γ point, dipole correction) then relaxed it for up to 12 steps, towards 0.12 eV/Å. Atoms tagged 0 stayed where the potentials put them, and those tagged 2 moved as one body. The undoped stacks' and crystalline oxides' values were calculated beforehand in our DFT code, with the same PAW files. A threshold shift is the vacuum step of a blank, which is the same stack with a layer of HfO₂, less this stack's. The learned potential is poor for open 4f shells, so it melted Lu in place of Tm, and only the DFT relaxation tells the two apart. There Tm is trivalent, with its 4f electrons held in the core, so their levels are left out of the gap. In trials with C alone, no chain of bonds joined the silica to the hafnia in 12 of 16 cells. The shift of such a cell is that of two separate faces with the oxide between them, and not of a bonded gate stack. About half of the carbon was free CO₂.", "check_against_measurements": "This method missed its check: for six elements, differences between mean shifts were 0.32 V off, where 0.25 was allowed and predicting no change gives 0.44. That supports a large change's direction, and not its size. The other quantities are unchecked. No measured shift was compared for C. No measured shift was compared for Tm.", "limits": "There is no silicon channel, gate metal or fixed charge, and the layer was put at the interface by hand. The potentials have no explicit long-range electrostatics. PET-MAD's energies favour large dipoles more than r²SCAN's do, so it probably exaggerates differences between layers. The slab's free faces can set its gap. The melt's height is fixed by an assumed volume for each oxide, which the added thickness mostly repeats.", "note": "This is one small glass. Its step scatters from glass to glass by 0.6 to 1.2 V, depending on the layer, so only the mean of many is a prediction. A state's shares are as our DFT code divides it among the atoms, and another division would give other shares.", "caution": "Some of these results are doubtful; see the notes after them.", "zero_of_the_shifts": "The blank only adds HfO₂ to HfO₂, which should shift nothing, yet its vacuum step lies 0.26 ± 0.05 V from that of the stack with no layer, for an unknown cause. So the zero of these shifts is unsure by about that much, and those from the blank were mostly more negative than the measured ones.", "threshold_shift_of_all_cells_V": {"mean": -0.318, "standard_error": 0.092, "cells": 124, "mean_from_the_stack_with_no_layer": -0.047}, "r2SCAN": {"vacuum_step_hafnia_less_silica_eV": 0.225, "slab_gap_eV": 3.535, "highest_filled_state_shares": {"O": 0.94, "Si": 0.0, "Hf": 0.04, "Tm": 0.02, "C": 0.0}, "lowest_empty_state_shares": {"O": 0.7, "Si": 0.19, "Hf": 0.0, "Tm": 0.11, "C": 0.0}, "threshold_shift_V": -1.87, "largest_force_left_eV_per_angstrom": 1.412, "dopants": {"C": {"effective_coordination_number": 2.93, "oxygen_bond_angstrom": 1.286, "share_of_its_oxygens_on_Si": 0.17, "share_of_its_oxygens_on_Hf": 0.67}, "Tm": {"effective_coordination_number": 4.08, "oxygen_bond_angstrom": 2.13, "share_of_its_oxygens_on_Si": 0.33, "share_of_its_oxygens_on_Hf": 0.57}}, "Si_O_Si_bridges": 44, "oxygens_on_one_Si": 8, "O_O_bonds": 0}, "structure_from_the_learned_potentials": {"cell_angstrom": [10.5, 10.5, 30.0], "elements": "O O O O O O Si Si Si O O O Si O Si Si Si Si O O O O O Si O O O Si O O Si O O O Si O O O Si O O Si O O O O O Si Si O Si O O O O O Si O O Si O Si O Si Si Si O O Si O O O O Hf Hf O Hf Hf O O Hf O O O Hf O O O O O O O Hf O Hf O O O O O Hf Hf O O O Hf Hf Hf O Hf O Hf O O O Hf O Hf O O O O O Hf O O O O O Hf O O Hf O Hf O O O Hf O O Hf Hf O Tm C O Tm C O O Tm O O O O O O O Tm O Tm O O Tm", "tags": "110011000000110100011000011101011011011011000001000010111000010101010111122221121222212121222121212221222112111121121212212111122212111111112212111111111111111111111", "positions_angstrom": [[10.262, 5.614, 12.867], [3.221, 5.727, 10.971], [2.245, 6.961, 6.245], [9.739, 0.756, 5.458], [0.007, 1.354, 11.044], [6.644, 10.074, 10.644], [4.377, 3.445, 7.026], [8.325, 4.834, 6.806], [2.793, 5.748, 7.173], [3.972, 4.904, 6.394], [1.731, 2.239, 9.096], [9.006, 8.667, 5.786], [5.078, 0.097, 13.687], [7.09, 4.212, 12.926], [6.05, 4.673, 9.034], [7.392, 0.202, 11.93], [5.438, 9.182, 6.862], [8.047, 7.608, 6.583], [8.058, 1.578, 7.229], [2.404, 1.691, 11.576], [3.843, 8.162, 10.492], [2.16, 9.079, 7.995], [0.265, 2.458, 7.035], [9.608, 6.411, 8.817], [4.755, 3.789, 8.586], [6.894, 3.894, 10.182], [5.084, 5.755, 12.772], [10.433, 10.281, 11.439], [3.973, 8.956, 6.187], [9.103, 3.666, 11.469], [6.451, 1.424, 7.106], [7.409, 1.8, 11.774], [2.889, 4.522, 13.36], [10.213, 9.863, 7.665], [10.188, 4.835, 11.456], [0.97, 3.932, 10.969], [1.187, 9.284, 5.588], [5.552, 6.081, 9.678], [4.021, 1.925, 11.499], [9.506, 5.06, 7.919], [9.703, 6.02, 10.393], [3.862, 4.863, 12.176], [5.422, 9.258, 8.505], [1.712, 4.614, 7.645], [3.032, 2.526, 6.912], [6.487, 8.022, 6.456], [5.645, 2.652, 6.394], [4.029, 6.678, 9.927], [9.346, 2.083, 6.369], [3.34, 6.514, 8.485], [2.411, 8.58, 6.459], [6.914, 4.845, 7.653], [6.658, 10.285, 13.321], [8.411, 7.38, 8.192], [0.565, 9.52, 10.112], [8.879, 9.947, 11.898], [1.223, 2.37, 10.642], [0.404, 7.352, 8.588], [8.251, 6.157, 5.869], [1.647, 2.975, 7.667], [6.047, 0.08, 6.303], [6.605, 5.762, 13.319], [5.942, 1.275, 8.639], [7.532, 3.414, 11.593], [10.173, 9.781, 6.044], [5.555, 10.498, 9.542], [8.738, 3.546, 5.885], [4.276, 0.617, 10.437], [0.667, 8.96, 8.609], [4.37, 3.472, 11.352], [0.829, 9.528, 12.534], [4.733, 1.451, 12.839], [7.423, 9.932, 19.239], [2.07, 4.343, 23.01], [9.067, 4.337, 23.016], [0.318, 0.201, 22.718], [0.323, 6.926, 24.111], [7.502, 8.251, 20.351], [9.052, 1.223, 17.636], [7.321, 5.452, 22.731], [7.708, 7.153, 16.302], [7.321, 0.203, 22.725], [5.572, 5.783, 24.542], [0.302, 2.923, 22.527], [3.819, 1.673, 24.111], [8.854, 1.668, 20.451], [2.068, 0.533, 24.528], [2.003, 3.795, 20.86], [5.567, 2.971, 24.495], [3.518, 1.307, 19.407], [2.078, 8.226, 24.474], [3.837, 8.175, 22.522], [0.314, 1.675, 24.11], [8.798, 3.093, 15.803], [3.828, 6.928, 24.11], [0.702, 1.112, 19.754], [9.074, 8.224, 24.488], [9.202, 9.332, 20.911], [2.074, 5.786, 24.534], [2.062, 2.973, 24.477], [5.573, 9.588, 23.006], [0.386, 7.792, 20.342], [9.07, 0.528, 24.536], [3.823, 0.203, 22.716], [5.578, 8.225, 24.486], [9.39, 0.108, 19.268], [1.935, 5.221, 18.704], [5.573, 4.337, 23.018], [5.662, 1.432, 20.895], [5.43, 0.239, 19.29], [2.039, 9.269, 20.835], [2.108, 10.458, 18.765], [5.565, 0.528, 24.534], [6.01, 2.448, 15.593], [0.465, 3.68, 18.562], [7.317, 1.674, 24.118], [8.985, 6.877, 20.645], [9.069, 9.587, 23.009], [6.043, 8.582, 16.43], [9.076, 5.781, 24.54], [3.827, 2.924, 22.529], [3.651, 4.22, 18.845], [3.825, 5.45, 22.726], [8.802, 5.552, 19.019], [3.81, 2.556, 15.798], [5.631, 4.146, 20.886], [6.749, 5.957, 14.933], [9.061, 2.971, 24.494], [7.315, 2.921, 22.533], [2.071, 9.592, 23.002], [9.179, 7.221, 14.904], [0.32, 5.449, 22.725], [7.136, 2.83, 20.357], [0.85, 3.815, 15.443], [0.133, 2.89, 20.435], [9.033, 4.205, 20.798], [7.831, 3.765, 18.551], [8.87, 5.666, 16.942], [3.945, 3.025, 20.345], [7.399, 7.053, 18.617], [0.317, 8.174, 22.525], [7.326, 6.928, 24.117], [7.478, 2.323, 17.099], [7.327, 8.172, 22.528], [9.36, 7.605, 12.951], [4.854, 1.932, 15.542], [6.105, 2.079, 18.635], [9.598, 4.89, 15.075], [6.865, 9.539, 16.671], [0.125, 6.33, 18.884], [0.329, 9.166, 18.832], [2.798, 4.412, 15.421], [1.576, 0.765, 17.108], [6.468, 0.198, 17.044], [4.747, 0.643, 15.197], [2.366, 5.757, 16.915], [4.097, 9.43, 13.278], [2.192, 6.674, 20.151], [5.616, 9.077, 20.801], [2.884, 9.498, 11.657], [3.894, 9.386, 18.729], [0.24, 2.339, 16.854], [8.12, 9.244, 16.54], [7.521, 6.847, 12.558], [3.708, 8.064, 20.389]]}, "structure_after_r2SCAN": {"cell_angstrom": [10.5, 10.5, 30.0], "elements": "O O O O O O Si Si Si O O O Si O Si Si Si Si O O O O O Si O O O Si O O Si O O O Si O O O Si O O Si O O O O O Si Si O Si O O O O O Si O O Si O Si O Si Si Si O O Si O O O O Hf Hf O Hf Hf O O Hf O O O Hf O O O O O O O Hf O Hf O O O O O Hf Hf O O O Hf Hf Hf O Hf O Hf O O O Hf O Hf O O O O O Hf O O O O O Hf O O Hf O Hf O O O Hf O O Hf Hf O Tm C O Tm C O O Tm O O O O O O O Tm O Tm O O Tm", "tags": "110011000000110100011000011101011011011011000001000010111000010101010111122221121222212121222121212221222112111121121212212111122212111111112212111111111111111111111", "positions_angstrom": [[10.46, 5.373, 12.758], [3.388, 5.561, 10.994], [2.245, 6.961, 6.245], [9.739, 0.756, 5.458], [0.125, 1.3, 11.115], [6.828, 10.04, 10.535], [4.377, 3.445, 7.026], [8.325, 4.834, 6.806], [2.793, 5.748, 7.173], [3.972, 4.904, 6.394], [1.731, 2.239, 9.096], [9.006, 8.667, 5.786], [5.232, -0.167, 13.839], [7.388, 4.178, 12.844], [6.05, 4.673, 9.034], [7.498, 0.145, 11.883], [5.438, 9.182, 6.862], [8.047, 7.608, 6.583], [8.058, 1.578, 7.229], [2.502, 1.661, 11.559], [3.823, 8.076, 10.587], [2.16, 9.079, 7.995], [0.265, 2.458, 7.035], [9.608, 6.411, 8.817], [4.755, 3.789, 8.586], [6.865, 3.866, 10.17], [5.38, 5.718, 12.622], [10.528, 10.22, 11.467], [3.973, 8.956, 6.187], [9.182, 3.555, 11.146], [6.451, 1.424, 7.106], [7.425, 1.757, 11.747], [3.189, 4.678, 13.572], [10.213, 9.863, 7.665], [10.261, 4.718, 11.322], [1.092, 3.879, 10.92], [1.187, 9.284, 5.588], [5.584, 6.108, 9.621], [4.118, 1.812, 11.627], [9.506, 5.06, 7.919], [9.755, 5.981, 10.373], [4.07, 4.836, 12.281], [5.422, 9.258, 8.505], [1.712, 4.614, 7.645], [3.032, 2.526, 6.912], [6.487, 8.022, 6.456], [5.645, 2.652, 6.394], [4.048, 6.623, 9.944], [9.346, 2.083, 6.369], [3.34, 6.514, 8.485], [2.411, 8.58, 6.459], [6.914, 4.845, 7.653], [6.734, 10.159, 13.212], [8.411, 7.38, 8.192], [0.52, 9.485, 10.101], [8.99, 9.954, 11.932], [1.31, 2.31, 10.652], [0.404, 7.352, 8.588], [8.251, 6.157, 5.869], [1.647, 2.975, 7.667], [6.047, 0.08, 6.303], [6.849, 5.685, 13.305], [5.942, 1.275, 8.639], [7.638, 3.35, 11.494], [10.173, 9.781, 6.044], [5.64, 10.48, 9.545], [8.738, 3.546, 5.885], [4.428, 0.56, 10.52], [0.667, 8.96, 8.609], [4.555, 3.341, 11.626], [0.972, 9.459, 12.528], [4.556, 1.073, 12.969], [7.858, 9.154, 18.745], [2.457, 3.61, 22.688], [9.454, 3.604, 22.694], [0.705, -0.532, 22.396], [0.71, 6.193, 23.79], [7.924, 7.551, 20.01], [9.696, 0.757, 17.399], [7.708, 4.719, 22.409], [8.109, 6.603, 16.227], [7.708, -0.53, 22.403], [5.959, 5.049, 24.22], [0.689, 2.19, 22.205], [4.206, 0.94, 23.789], [9.275, 0.934, 20.185], [2.455, -0.2, 24.206], [2.384, 3.122, 20.539], [5.954, 2.238, 24.174], [3.973, 0.588, 19.088], [2.465, 7.493, 24.152], [4.224, 7.442, 22.201], [0.701, 0.941, 23.788], [9.664, 2.467, 15.452], [4.215, 6.195, 23.789], [1.156, 0.563, 19.245], [9.461, 7.49, 24.166], [9.598, 8.639, 20.558], [2.461, 5.053, 24.212], [2.449, 2.24, 24.155], [5.96, 8.855, 22.685], [0.752, 7.187, 20.045], [9.457, -0.205, 24.214], [4.21, -0.53, 22.394], [5.965, 7.491, 24.164], [9.776, -0.542, 18.895], [2.281, 4.665, 18.619], [5.96, 3.604, 22.697], [6.034, 0.771, 20.578], [5.833, -0.493, 19.073], [2.442, 8.568, 20.493], [2.546, 9.769, 18.376], [5.952, -0.205, 24.212], [6.412, 2.357, 15.529], [0.604, 3.266, 18.447], [7.704, 0.941, 23.796], [9.409, 6.162, 20.324], [9.456, 8.854, 22.687], [6.83, 8.45, 16.236], [9.463, 5.048, 24.218], [4.214, 2.191, 22.208], [3.839, 3.352, 18.402], [4.212, 4.717, 22.404], [9.328, 4.792, 18.741], [4.197, 2.412, 15.634], [5.985, 3.4, 20.494], [6.794, 5.739, 14.922], [9.448, 2.238, 24.172], [7.702, 2.188, 22.211], [2.458, 8.859, 22.681], [9.638, 6.505, 14.875], [0.706, 4.716, 22.403], [7.542, 2.093, 20.004], [1.638, 3.799, 15.932], [0.482, 2.18, 20.166], [9.377, 3.478, 20.522], [8.163, 3.112, 18.286], [9.146, 4.912, 16.691], [4.278, 2.323, 20.027], [7.821, 6.342, 18.328], [0.704, 7.441, 22.204], [7.712, 6.195, 23.796], [8.137, 1.796, 16.674], [7.714, 7.439, 22.206], [9.713, 7.382, 13.114], [5.272, 1.799, 15.511], [6.866, 1.026, 18.205], [10.351, 4.439, 15.006], [7.852, 9.187, 15.986], [0.556, 5.838, 18.479], [0.746, 8.573, 18.503], [3.575, 4.501, 15.697], [2.18, 0.112, 16.705], [7.773, -0.05, 15.758], [5.187, 0.461, 15.339], [3.263, 5.76, 17.302], [4.273, 9.099, 13.556], [2.473, 5.928, 20.152], [6.029, 8.362, 20.461], [3.112, 9.458, 11.91], [4.306, 8.682, 18.403], [0.946, 1.815, 16.714], [9.004, 8.551, 15.941], [7.8, 6.841, 12.722], [4.085, 7.311, 20.027]]}, "notes_on_the_results": {"known_limit": "Where our DFT code holds a lanthanide's 4f shell in the core, it uses pslibrary's PAW files with an added f projector. That projector was set by agreement with VASP, so a repeat in VASP isn't wholly independent. "}, "run_times": ["melt and quench of 2 cells with the learned potential PET-MAD, 64 runs (165 atoms): 2,733 to 6,020 s each on 4 vCPUs (AMD EPYC).", "r²SCAN relaxation in our DFT code, 126 runs (165 atoms): 150 to 1,183 s each on 16 vCPUs (AMD EPYC, Intel Xeon).", "HSE06 single point in our DFT code, 4 runs (165 atoms): 540 to 1,807 s each on 16 vCPUs (AMD EPYC, Intel Xeon)."]}